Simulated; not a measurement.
{"formula": "SrRh6Sb4", "space_group": "P-6m2", "property": "Mössbauer parameters", "of": {"nucleus": "121Sb"}, "method": {"name": "r²SCAN", "program": "dft", "known_error": "In our tests its isomer shifts missed 16 measured ones by 0.5 mm/s on average, and its quadrupole couplings missed 83 measured ones of various elements, three of them Sb's, by 10% in the median."}, "notes": ["The parameters are for atoms at rest. Velocities are for the γ ray of 37.13 keV. The coupling is eQVzz, for the ground level's tabulated quadrupole moment Q of −543 mb (Stone, IAEA, INDC(NDS)-0833, 2021). A site's number counts its element's sites in the structure's order.", "The isomer shift is against InSb, from the density at the nucleus by a straight line that is fitted to the measured shifts of 16 sites. In our tests that line put InSb itself at +0.47 mm/s, and not at zero. How well it ranks similar crystals hasn't been tested.", "Spin–orbit coupling is left out, which can move the gradients at and beside Sb. In our tests it moved some heavy elements' by next to nothing, and Bi's in Bi₂Se₃ by over half.", "Where the asymmetry is near 1, the signs and Vzz's axis say little."], "values": {"sites": {"Sb1": {"isomer_shift_mm_per_s": 2.77, "quadrupole_coupling_mm_per_s": 1.6, "Vzz_1e21_V_per_m2": -3.66, "asymmetry": 0, "Vzz_axis": "along c"}, "Sb2": {"isomer_shift_mm_per_s": 1.65, "quadrupole_coupling_mm_per_s": -4.56, "Vzz_1e21_V_per_m2": 10.4, "asymmetry": 0.96, "Vzz_axis": "at right angles to c"}}, "mean_isomer_shift_mm_per_s": 1.93}, "structure": {"cell": {"a": 7.605, "c": 4.048}, "sites": [["Sr", "1a", 0, 0, 0], ["Rh", "3j", 0.5355, 0.4645, 0], ["Rh", "3k", 0.2037, 0.7963, 0.5], ["Sb", "1c", "1/3", "2/3", 0], ["Sb", "3k", 0.8088, 0.1912, 0.5]], "relaxed_in": "r²SCAN", "starting_structure": "a calculated one, made by putting other elements into a structure from the Materials Project or the Crystallography Open Database and relaxing it with the learned potential PET-OMat"}, "ground_state": {"method": "r²SCAN", "program": "dft", "energy_above_hull_meV_per_atom": 0, "magnetic_order": "none"}, "notes_on_the_results": {"notes": ["By Löwdin's projections, Sb1's valence shell holds 1.49 s and 3.23 p electrons, of which the p orbital along the axis of Vzz holds 1.09 electrons, and the two across it 1.07 each on average; Sb2's valence shell holds 1.48 s and 3.29 p electrons, of which the p orbital along the axis of Vzz holds 1.03 electrons, and the two across it 1.13 each on average. These counts move charge from anions to cations, so they compare only between sites with like neighbours, and to about 0.03 electron. In our tests an imbalance of under 0.2 electron followed the gradient poorly. In a few test crystals an s electron was worth about −19 mm/s of shift, and a p electron +1."]}, "run_times": {"this_property": ["r²SCAN single point with electric field gradients (11 atoms, 1,296 k-points): 20 s on 16 vCPUs (AMD EPYC).", "r²SCAN single point with electric field gradients (11 atoms, 588 k-points): 28 s on 4 vCPUs (AMD EPYC).", "r²SCAN single point (11 atoms, 588 k-points): 53 s on 4 vCPUs (AMD EPYC).", "Together these used 11 vCPU-minutes."]}}